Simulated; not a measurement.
{"formula": "Bi4Mg(P2O7)4", "space_group": "P1", "property": "orbital make-up of the electronic states", "method": {"name": "r²SCAN, with Löwdin's projections of the states", "program": "our DFT code", "known_error": "In our tests on 61 crystals, our DFT code and VASP agreed within 0.05 eV on a centre and 1 point on a share nine times in ten, but another choice of orbitals often changes a share by 10 to 60% of itself, and typically moves a centre by 0.1 eV, or by 0.3 for an early metal's d and 0.7 for a metal's p."}, "notes": ["Our DFT code projects the states on free atoms' orbitals, made orthogonal by Löwdin's method, and our own script averages over energy, so counts and shares are approximate.", "A shell's centre is the mean energy of the middle 80% of its filled states, over all its element's atoms, and its marks are the means around their 10% and 90% points. Its count includes its share of the bonds, so a formally empty shell has one too.", "What a shell has below the lowest energy that is counted, as in the 2s bands of N, O and F, is left out, so its count can be short.", "Energies are from the Fermi level, and states are counted down to −12 eV, or −17 for Bi 6s. A shell may have gaps between its marks, so its centre is a mean and needn't be a level. Weight in a distant band can pull a mark far out, and the centre too.", "Densities of states are of both spins, and are converged to about 5%, except beside narrow peaks and in dips. Those at the Fermi level are averaged over about 0.1 eV, so beside a steep edge they take in its tail.", "The rest of the states lies in shells that aren't named, such as most elements' outer s, or in no orbital, as between the atoms. Most metals' empty p shells aren't projected on, so their neighbours' counts and shares take in part of that weight.", "These states are calculated without spin–orbit coupling, which would split Bi 6p.", "The remaining notes are on the crystal's structure and ground state.", "Without a U, r²SCAN can turn an insulating oxide or halide with moments into a metal.", "r²SCAN can give a metal moments that are too large, or that the real one lacks, and can choose the wrong order."], "caution": "The crystal's structure or ground state is in some doubt; see the notes after the results.", "structure": {"cell": {"a": 5.155, "b": 8.84, "c": 13.667, "alpha": 75.62, "beta": 88.94, "gamma": 90.65}, "sites": [["Bi", "1a", 0, 0, 0], ["Bi", "1a", 0.037, 0.5827, 0.5247], ["Bi", "1a", 0.5369, 0.1216, 0.4747], ["Bi", "1a", 0.5469, 0.54, 0.9545], ["Mg", "1a", 0.5528, 0.4489, 0.2242], ["P", "1a", 0.0916, 0.3267, 0.3243], ["P", "1a", 0.0339, 0.9099, 0.6192], ["P", "1a", 0.0225, 0.3273, 0.1052], ["P", "1a", 0.0358, 0.7493, 0.8379], ["P", "1a", 0.482, 0.8033, 0.1472], ["P", "1a", 0.5182, 0.7917, 0.3765], ["P", "1a", 0.5133, 0.2063, 0.8597], ["P", "1a", 0.5004, 0.3699, 0.6415], ["O", "1a", 0.0338, 0.8876, 0.7398], ["O", "1a", 0.095, 0.173, 0.0812], ["O", "1a", 0.1358, 0.167, 0.392], ["O", "1a", 0.2864, 0.4509, 0.3341], ["O", "1a", 0.1784, 0.3185, 0.2077], ["O", "1a", 0.133, 0.4692, 0.0295], ["O", "1a", 0.1934, 0.839, 0.1302], ["O", "1a", 0.2296, 0.7847, 0.403], ["O", "1a", 0.3144, 0.9423, 0.5824], ["O", "1a", 0.3214, 0.7149, 0.8567], ["O", "1a", 0.3335, 0.5069, 0.6508], ["O", "1a", 0.3555, 0.0575, 0.9078], ["O", "1a", 0.4201, 0.3512, 0.8885], ["O", "1a", 0.3936, 0.2983, 0.5603], ["O", "1a", 0.4734, 0.2297, 0.7431], ["O", "1a", 0.544, 0.7718, 0.2623], ["O", "1a", 0.5534, 0.6511, 0.1214], ["O", "1a", 0.6405, 0.9473, 0.3762], ["O", "1a", 0.6527, 0.65, 0.4401], ["O", "1a", 0.642, 0.9457, 0.09], ["O", "1a", 0.8106, 0.3722, 0.3247], ["O", "1a", 0.7349, 0.3439, 0.1255], ["O", "1a", 0.8014, 0.1769, 0.8832], ["O", "1a", 0.7893, 0.4076, 0.6331], ["O", "1a", 0.8545, 1.0448, 0.5855], ["O", "1a", 0.8653, 0.6143, 0.8281], ["O", "1a", 0.9062, 0.8133, 0.9233], ["O", "1a", 0.9304, 0.7567, 0.6011]], "relaxed_in": "r²SCAN", "starting_structure": "a calculated one from the Materials Project"}, "values": {"filled_shells": {"Bi 6s": {"electrons_per_atom": 1.7, "centre_eV": -8.08, "lower_mark_eV": -11.3, "upper_mark_eV": -0.9}, "Bi 6p": {"electrons_per_atom": 1.2, "centre_eV": -5.1, "lower_mark_eV": -7.5, "upper_mark_eV": -2.0}, "P 3p": {"electrons_per_atom": 1.1, "centre_eV": -5.7, "lower_mark_eV": -9.8, "upper_mark_eV": -2.8}, "O 2p": {"electrons_per_atom": 5.0, "centre_eV": -3.32, "lower_mark_eV": -7.4, "upper_mark_eV": -1.1}}, "states_at_the_fermi_level_per_eV_per_atom": 0.21, "mean_states_per_eV_per_atom_in_ranges_from_the_fermi_level": {"−1.5 to 0 eV": 0.48, "−0.3 to 0 eV": 0.23, "0 to 0.3 eV": 0.12, "0 to 1.5 eV": 0.032}, "shares_at_the_fermi_level_percent": {"O 2p": 76, "Bi 6s": 18, "Bi 6p": 1, "P 3p": 1, "the rest": 4}, "states_at_the_fermi_level_per_eV_per_atom_of_its_element": {"Bi 6s": 0.37, "Bi 6p": 0.031, "P 3p": 0.012, "O 2p": 0.23}}, "ground_state": {"method": "r²SCAN", "program": "our DFT code", "energy_above_hull_meV_per_atom": 102, "magnetic_order": "ferromagnetic", "kind_of_order_is_decided_in_this_method": false}, "notes_on_the_results": {"notes": ["Within 1.5 eV of the Fermi level the density of states, per eV and atom and averaged over about 0.1 eV, is highest (0.78) at −1.10 eV. Within 1.5 eV of the Fermi level it is lowest (0.000) at the upper end of that range.", "The remaining notes are on the crystal's structure and ground state.", "The crystal's relaxation moved far from the starting structure.", "Started from a learned potential's guess instead, DFT relaxes the crystal into another form, with space group P1 and 14.83 Å³ per atom, which is 3 meV per atom lower.", "Another structure of this formula, one from the Materials Project in space group P1 too but with its atoms arranged differently, lies 32 meV per atom below the crystal.", "The magnetic order is undecided, since no order with opposed spins was tried.", "The ground state's Fermi level lies about 0.4 eV below a gap of about 4.4 eV, with 2 holes between them for every 41 atoms. A functional without exact exchange, or a high symmetry, can spread out a carrier that the real crystal traps.", "By the formula's charges, its Bi has a partly filled s shell, so in the real crystal those ions may split into two valences, and have no moments. In our tests the lowest forms of BaBiO₃, SrBiO₃ and BiO₂ had two Bi sites and no moments."]}, "run_times": {"this_property": ["Our DFT code, r²SCAN single point with density of states (41 atoms, 84 k-points, 520-point k-mesh for the density of states, spin-polarised): 27 min on 16 vCPUs (Intel Xeon)."]}}